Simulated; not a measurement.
{"formula": "Ru2Si3", "space_group": "P-4c2", "property": "point defect", "of": {"defect": "Ru vacancy", "site": ["Ru", "2d", 0.5, 0.5, 0]}, "method": {"name": "r²SCAN supercell at one k-point, searched from several starting structures in PBEsol, corrected for its size, and set against HSE06's band edges", "program": "VASP 6.6.1, with our DFT code for the band edges and the permittivity, and pydefect 0.10.1 for the correction"}, "notes": ["Charges from +2 to −2 were calculated, in a supercell of 80 atoms whose images lie 11.1 Å apart. There, at one mean-value k-point, away from Γ, VASP relaxed 18 defect structures with PBEsol, and then, with r²SCAN, the best at each charge that the defect held. A relaxation stops, often at its first step in the second functional, once it is predicted to gain under 4 meV more in the first or 8 meV in the second, and that gain is counted. One that runs out of steps may have up to 50 meV left. The size correction (after Kumagai and Oba) uses a static permittivity of 81 to 142 by axis, from our DFT code's perturbation theory with r²SCAN. That functional gives this crystal a direct gap of only 0.52 eV, so the permittivity is a rough one, from a coarse k-mesh that avoids the points of high symmetry. Of three sites it is on the one that is lowest at a charge of 0, by 0.64 and 0.90 eV in PBEsol. Its other charges were started only there, and on another site its levels may differ.", "Only the nearest neighbours are listed, so longer bonds may be left out.", "The remaining notes are on the crystal's structure and ground state.", "A real form can lie above another if it is made at high pressure or temperature. DFT can also misrank two forms, as r²SCAN puts rutile above anatase, and hcp Co above bcc.", "In an intermetallic compound, boride, carbide or silicide of a transition metal, the gap in r²SCAN can be too wide as well as too narrow."], "caution": "Some of these results are doubtful; see the notes after them.", "structure": {"cell": {"a": 5.568, "c": 8.861}, "sites": [["Ru", "2a", 0, 0, 0.25], ["Ru", "2d", 0.5, 0.5, 0], ["Ru", "4i", 0, 0.5, 0.1275], ["Si", "4e", 0.3286, 0.3286, 0.25], ["Si", "8j", 0.1443, 0.2963, 0.907]], "relaxed_in": "r²SCAN", "starting_structure": "a calculated one from the Materials Project"}, "values": {"stable_charges": null, "transition_levels": null, "formation_energy_with_fermi_level_at_valence_band_top_eV": null, "formation_energy_with_fermi_level_in_mid_gap_eV": null}, "ground_state": {"method": "r²SCAN", "program": "our DFT code", "energy_above_hull_meV_per_atom": 27, "magnetic_order": "none"}, "notes_on_the_results": {"notes": ["The band edges are HSE06's, by our DFT code, 0.9 eV apart. Aligned by the mean electrostatic potential, HSE06's valence-band top lies 0.20 eV below r²SCAN's, and its conduction-band bottom 0.12 eV above r²SCAN's, whose gap is 0.54 eV with the supercell's settings. Unless it is said below, a deep level stays put while those edges move, so its depth changes by that edge's shift.", "The defect's levels aren't settled, since at a charge of −2 the whole cell rearranged. Started from the same rearrangement, the perfect supercell falls by 0.86 eV in PBEsol, so at the search's rough settings the crystal itself isn't stable.", "The study goes on without counting those runs of the defect, so none of the numbers below is settled. That leaves no calculated state at a charge of −2, though one there may be stable. It may lie far lower, so any formation energy below may be far too high, and any charge beyond those that were calculated is a guess. Started from the distortion around one of the defect's states, the perfect supercell falls by 0.86 eV in PBEsol, and each state's energy may hold a gain of that kind. As the Fermi level rises through the gap, the defect's charge goes from +1 to 0, then −1. (+1/0) lies 0.25 eV above the valence-band top and 0.62 eV below the conduction-band bottom. (0/−1) lies 0.70 eV above the valence-band top and 0.17 eV below the conduction-band bottom. At a charge of −1 the electron has a wide orbital made of the band's own states, so that electron's energy is counted from the conduction-band bottom, and moves with it from r²SCAN to HSE06.", "At a charge of 0, one Si atom nearby moves 1.0 Å towards the site, and then has 5 Ru at 2.41 to 2.79 Å and 3 Si at 2.59 to 2.85 Å, while 8 other Si atoms move 0.6 to 1.0 Å, and 18 atoms have between them formed 9 Si–Si bonds of 2.52 to 2.66 Å. At a charge of −1, with one unpaired electron, one Si atom nearby moves 1.0 Å towards the site, and then has 5 Ru at 2.40 to 2.80 Å and 3 Si at 2.59 to 2.85 Å, while 8 other Si atoms move 0.6 to 0.9 Å, and 14 atoms have between them formed 7 Si–Si bonds of 2.53 to 2.65 Å. At a charge of +1, with one unpaired electron, its 8 nearest Si (at first 2.43 to 2.59 Å away) move by up to 0.4 Å outwards and 0.3 Å inwards, and 18 atoms have between them formed 9 Si–Si bonds of 2.53 to 2.65 Å.", "Formation energy, not settled: 1.25 eV with the Fermi level in mid-gap (0.99 eV at the valence-band top and 1.07 eV at the conduction-band bottom), under the conditions of growth that favour the defect most, with a chemical potential, counted from the element at 0 K, of −0.94 eV for Ru, in equilibrium with solid RuSi from the Materials Project and solid RuSi₂ from the Materials Project. These energies put the crystal 7 meV per atom above its competing phases of other formulas, which is within the functional's error, so it is taken as level with them, which narrows the chemical potentials' range or fixes them.", "At a charge of +1 the defect can capture an electron from the conduction-band bottom, which frees 0.62 eV. Its luminescence isn't settled, since its levels aren't, so these numbers are only for information. The atoms then move, by 2.2 amu^½ Å in mass-weighted distance, and give 0.24 eV to phonons, so the emission peaks at 0.38 eV. Of that relaxation, 0.07 eV is the correction for the cell's size, mostly for the ions' polarisation beyond it. The motion and its forces are only those within the cell. By the forces that set off that motion, the phonons' mean energy is 28 meV, and so the Huang–Rhys factor is 8.6. That makes the band 0.19 eV wide at half its height in the cold, and 0.27 eV at 300 K. The two states' parabolas cross 0.15 eV up, which is the classical barrier to capture without light. Any error in HSE06's gap passes into these energies.", "At a charge of −2 at least one starting structure didn't settle, or rearranged the whole cell, and is left out. This method has missed carriers that trap themselves on low-spin Co in its oxides, so it may miss one on Ru here, and a level near a band edge may in truth be deeper.", "These further numbers aren't settled. A state at a charge of −2 isn't counted, since the whole cell rearranged. If it is counted, then by r²SCAN's own states, at +2, +1, 0, −1 and −2, (0/−2) lies 0.33 eV above the valence-band top. A rearranged cell's energy may include the 0.86 eV that the perfect supercell gains too. The formation energy in mid-gap is then 1.03 eV, under the conditions of growth that favour the defect most.", "The remaining notes are on the crystal's structure and ground state.", "The crystal lies 27 meV per atom above another structure of this formula, one from the Materials Project in space group Pbcn."], "on_the_method": {"known_error": "This sort of defect wasn't checked systematically, but donors' levels deeper than 0.1 eV were 0.4 eV from measured ones on average, and anion vacancies' 0.6 eV; formation energies were 0.5 eV off for Schottky and Frenkel pairs, nearly all in halides, and a like calculation of neutral oxygen vacancies was 0.8 eV off."}}, "run_times": {"this_property": ["Our DFT code, r²SCAN single point (20 atoms, 36 k-points): 13 s on 4 vCPUs (Intel Xeon 6975P-C).", "Our DFT code, HSE06 single point with band energies (20 atoms, 75 k-points, bands at 2 k-points): 1.8 min on 16 vCPUs (AMD EPYC).", "Our DFT code, r²SCAN single point with band energies (20 atoms, 64 k-points, bands at 4 k-points): 17 s on 4 vCPUs (Intel Xeon 6975P-C).", "Our DFT code, r²SCAN DFPT permittivity and Born charges with their ground state (20 atoms, 32 k-points): 12 min on 4 vCPUs (Intel Xeon Platinum 8175M).", "Our DFT code, r²SCAN DFPT Γ-point phonons with their ground state (20 atoms, 32 k-points): 97 s on one H100 GPU.", "pydefect, finite-size charge corrections, 17 runs: 2 to 3 s each on 4 vCPUs (AMD EPYC), summing to 39 s.", "Its runs, timed or not, include those on the perfect crystal, and any on an element, but not those behind its hull of competing phases."]}}